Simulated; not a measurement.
{"formula": "Ca2CuSb2", "space_group": "Cmc2_1", "property": "orbital make-up of the electronic states", "method": {"name": "r²SCAN+rVV10, with Löwdin's projections of the states", "program": "our DFT code", "known_error": "In our tests on 61 crystals, our DFT code and VASP agreed within 0.05 eV on a centre and 1 point on a share nine times in ten, but another choice of orbitals often changes a share by 10 to 60% of itself, and typically moves a centre by 0.1 eV, or by 0.3 for an early metal's d and 0.7 for a metal's p."}, "notes": ["Our DFT code projects the states on free atoms' orbitals, made orthogonal by Löwdin's method, and our own script averages over energy, so counts and shares are approximate.", "A shell's centre is the mean energy of the middle 80% of its filled states, over all its element's atoms, and its marks are the means around their 10% and 90% points. Its count includes its share of the bonds, so a formally empty shell has one too.", "Energies are from the Fermi level, and states are counted down to −12 eV, or −17 for Sb 5s and Sb 5p. A shell may have gaps between its marks, so its centre is a mean and needn't be a level. Weight in a distant band can pull a mark far out, and the centre too.", "Densities of states are of both spins, and are converged to about 5%, except beside narrow peaks and in dips. Those at the Fermi level are averaged over about 0.1 eV, so beside a steep edge they take in its tail.", "The rest of the states lies in shells that aren't named, such as most elements' outer s, or in no orbital, as between the atoms. Most metals' empty p shells aren't projected on, so their neighbours' counts and shares take in part of that weight.", "The empty d shell of Ca is projected on for the shares, and not for the counts.", "The d shell of Ca is wide enough to take in part of the neighbours' states, so its weight at the Fermi level can be too high.", "These states are calculated without spin–orbit coupling, which would split Sb 5p."], "values": {"filled_shells": {"Cu 3d": {"electrons_per_atom": 9.8, "centre_eV": -2.6, "lower_mark_eV": -3.2, "upper_mark_eV": -1.5}, "Sb 5s": {"electrons_per_atom": 1.8, "centre_eV": -8.85, "lower_mark_eV": -9.5, "upper_mark_eV": -6.4}, "Sb 5p": {"electrons_per_atom": 4.6, "centre_eV": -1.83, "lower_mark_eV": -3.7, "upper_mark_eV": -0.4}}, "states_at_the_fermi_level_per_eV_per_atom": 0.51, "mean_states_per_eV_per_atom_in_ranges_from_the_fermi_level": {"−1.5 to 0 eV": 0.78, "−0.3 to 0 eV": 0.61, "0 to 0.3 eV": 0.36, "0 to 1.5 eV": 0.14}, "shares_at_the_fermi_level_percent": {"Sb 5p": 62, "Ca 3d": 19, "Cu 3d": 13, "Sb 5s": 1, "the rest": 4}, "states_at_the_fermi_level_per_eV_per_atom_of_its_element": {"Ca 3d": 0.25, "Cu 3d": 0.33, "Sb 5s": 0.011, "Sb 5p": 0.8}}, "structure": {"cell": {"a": 4.518, "b": 16.514, "c": 7.139}, "sites": [["Ca", "4a", 0, 0.016, 0], ["Ca", "4a", 0, 0.2088, 0.2839], ["Cu", "4a", 0, 0.4129, 0.1554], ["Sb", "4a", 0, 0.1618, 0.7316], ["Sb", "4a", 0, 0.4308, 0.7793]], "relaxed_in": "r²SCAN+rVV10", "starting_structure": "a calculated one from the Open Quantum Materials Database"}, "ground_state": {"method": "r²SCAN+rVV10", "program": "our DFT code", "energy_above_hull_meV_per_atom": 96, "magnetic_order": "none"}, "notes_on_the_results": {"notes": ["Within 1.5 eV of the Fermi level the density of states, per eV and atom and averaged over about 0.1 eV, is highest (0.96) at −0.75 eV. Unaveraged, it is under 0.002, as in a gap or a very light band, from about +1.03 to +1.28 eV."]}, "run_times": {"this_property": ["Our DFT code, r²SCAN+rVV10 single point with density of states, 2 runs (10 atoms, 320 k-points, 2,025-point k-mesh for the density of states): 1.7 to 3.1 min each on 16 vCPUs (Intel Xeon).", "Of these, the runs added for the analysis of the shells (methods run: r²SCAN+rVV10) used 50 vCPU-minutes.", "Of these, the runs added for the analysis of the Fermi level (methods run: r²SCAN+rVV10) used 28 vCPU-minutes.", "A calculation may also rest on runs that weren't added for it."]}}